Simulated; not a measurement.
{"formula": "Pb3(AsO4)2", "space_group": "P2_1/c", "property": "orbital make-up of the electronic states", "method": {"name": "r²SCAN, with Löwdin's projections of the states", "program": "our DFT code", "known_error": "In our tests on 61 crystals, our DFT code and VASP agreed within 0.05 eV on a centre and 1 point on a share nine times in ten, but another choice of orbitals often changes a share by 10 to 60% of itself, and typically moves a centre by 0.1 eV, or by 0.3 for an early metal's d and 0.7 for a metal's p."}, "notes": ["Our DFT code projects the states on free atoms' orbitals, made orthogonal by Löwdin's method, and our own script averages over energy, so counts and shares are approximate.", "A shell's centre is the mean energy of the middle 80% of its filled states, over all its element's atoms, and its marks are the means around their 10% and 90% points. Its count includes its share of the bonds, so a formally empty shell has one too.", "What a shell has below the lowest energy that is counted, as in the 2s bands of N, O and F, is left out, so its count can be short.", "Energies are from the valence-band top, and states are counted down to −12 eV, or −17 for Pb 6s and As 4s. A shell may have gaps between its marks, so its centre is a mean and needn't be a level. Weight in a distant band can pull a mark far out, and the centre too.", "The shares of the highest filled and the lowest empty state are means over any states that are degenerate with them. Those within 0.3 eV can differ, since a flatter band nearby can outweigh that state.", "The rest of the states lies in shells that aren't named, such as most elements' outer s, or in no orbital, as between the atoms.", "These states are calculated without spin–orbit coupling, which would split Pb 6p.", "The remaining notes are on the crystal's structure and ground state.", "The gap in r²SCAN is typically 20 to 30% too narrow, by our tests.", "With spin–orbit coupling a gap in r²SCAN is usually too narrow, so it needn't be nearer the real one than the gap without."], "values": {"filled_shells": {"Pb 6s": {"electrons_per_atom": 1.9, "centre_eV": -5.07, "lower_mark_eV": -7.6, "upper_mark_eV": -0.5}, "Pb 6p": {"electrons_per_atom": 0.9, "centre_eV": -3.08, "lower_mark_eV": -6.2, "upper_mark_eV": -1.1}, "As 4s": {"electrons_per_atom": 0.5, "centre_eV": -8.36, "lower_mark_eV": -9.1, "upper_mark_eV": -6.3}, "As 4p": {"electrons_per_atom": 1.2, "centre_eV": -4.6, "lower_mark_eV": -5.9, "upper_mark_eV": -3.0}, "O 2p": {"electrons_per_atom": 4.9, "centre_eV": -2.43, "lower_mark_eV": -6.0, "upper_mark_eV": -0.7}}, "shares_within_0.3_eV_of_the_valence_band_top_percent": {"O 2p": 75, "Pb 6s": 21, "Pb 6p": 1, "As 4p": 1, "the rest": 2}, "shares_within_0.3_eV_of_the_conduction_band_bottom_percent": {"Pb 6p": 64, "O 2p": 13, "As 4s": 5, "As 4p": 2, "Pb 6s": 2, "the rest": 14}, "shares_of_the_highest_filled_state_percent": {"O 2p": 75, "Pb 6s": 21, "Pb 6p": 2, "the rest": 2}, "shares_of_the_lowest_empty_state_percent": {"Pb 6p": 64, "O 2p": 15, "As 4s": 5, "As 4p": 2, "the rest": 14}}, "structure": {"cell": {"a": 7.511, "b": 6.221, "c": 9.434, "beta": 114.78}, "sites": [["Pb", "2a", 0, 0, 0], ["Pb", "4e", 0.3776, 0.0882, 0.7873], ["As", "4e", 0.2028, 0.5181, 0.9026], ["O", "4e", 0.0359, 0.0354, 0.7203], ["O", "4e", 0.255, 0.201, 0.5233], ["O", "4e", 0.2799, 0.7378, 0.0162], ["O", "4e", 0.3195, 0.0306, 0.2844]], "relaxed_in": "r²SCAN", "starting_structure": "a measured one from the Crystallography Open Database"}, "ground_state": {"method": "r²SCAN", "program": "our DFT code", "energy_above_hull_meV_per_atom": 0, "magnetic_order": "none"}, "run_times": {"this_property": ["Our DFT code, r²SCAN single point with density of states (26 atoms, 48 k-points, 504-point k-mesh for the density of states): 68 s on 16 vCPUs (AMD EPYC)."]}}